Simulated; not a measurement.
{"formula": "PuB2O6", "space_group": "C2", "property": "effective masses", "method": {"name": "r²SCAN+rVV10 without spin–orbit coupling or phonons, as the bare bands' conductivity masses, averaged over each edge's carriers at 300 K", "program": "The DFT code and BoltzTraP2 26.3.1"}, "notes": ["A carrier's mass is the harmonic mean over directions.", "The distance to the next band is the least at one k-point, among the states within 0.1 eV of the edge.", "A density-of-states mass is that of one band with both spins which would hold as many carriers.", "The moments are held in their order, which a real crystal may have lost at 300 K. Another order, even of nearly the same energy, can halve or double a heavy mass.", "Values are capped at 50 mₑ. A heavier mass is only rough, and the interpolation's noise can make it far too light.", "In reality an actinide's 5f bands are much changed by spin–orbit coupling and by correlation, which are left out, so the figures for any edge that is made of them are only a rough guide.", "Coordinates of k are in the reciprocal axes of the conventional cell.", "The remaining notes are on the crystal's structure and ground state.", "A partly filled 5f shell has several states in r²SCAN, and a calculation can end in one that is up to 0.1 eV per atom above the lowest, with another gap and another ranking of the magnetic orders.", "r²SCAN puts the filled 5f levels of plutonium too high and the empty ones too low, so the real gap may be much wider than r²SCAN's, as it was by 1.5 to 2 eV in our tests of three dioxides.", "r²SCAN+rVV10 can choose the wrong magnetic order, or give one to a crystal that really has none."], "caution": "Some of these results are doubtful; see the notes after them.", "values": {"electron_mass_mₑ": 18, "electron_masses_by_direction_mₑ": {"along b": 6.1, "at 22° from [101]": "over 50", "at 13° from [10−1]": "over 50"}, "electron_mass_within_layers_mₑ": 12, "electron_density_of_states_mass_mₑ": 16, "effective_density_of_conduction_states_at_300_K_per_cm3": 1.7e+21, "conduction_bottom_at": "zone-boundary point k = (1, 0, −0.5)", "distance_to_the_next_conduction_band_of_its_spin_eV": 0.82, "distance_to_the_conduction_bottom_of_the_other_spin_eV": 0.38, "hole_mass_mₑ": 4.9, "hole_masses_by_direction_mₑ": {"along b": 1.8, "at 25° from [101]": 21, "at 10° from [10−1]": "over 50"}, "hole_mass_within_layers_mₑ": 3.2, "hole_density_of_states_mass_mₑ": 6.7, "effective_density_of_valence_states_at_300_K_per_cm3": 4.4e+20, "valence_top_at": "Γ", "distance_to_the_next_valence_band_of_its_spin_eV": 0.12, "distance_to_the_valence_top_of_the_other_spin_eV": 0.57}, "structure": {"cell": {"a": 10.388, "b": 4.17, "c": 5.562, "beta": 109.21}, "sites": [["Pu", "2a", 0, 0, 0], ["B", "4c", 0.2002, 0.6007, 0.3951], ["O", "4c", 0.1007, 0.4912, 0.1953], ["O", "4c", 0.1017, 0.997, 0.8059], ["O", "4c", 0.2152, 0.9314, 0.4013]], "relaxed_in": "r²SCAN+rVV10", "starting_structure": "a guess, made by putting other elements into another crystal's structure, and relaxing or resizing it with learned potentials"}, "ground_state": {"method": "r²SCAN+rVV10", "program": "dft", "energy_above_hull_meV_per_atom": 0, "magnetic_order": "ferromagnetic", "kind_of_order_is_decided_in_this_method": false}, "notes_on_the_results": {"notes": ["The conduction band comes within 0.02 eV of its bottom at Γ too.", "Electrons, whose edge lies at the zone-boundary point k = (1, 0, −0.5): 6.06 mₑ along b, 220 at 22° from [101] and 1900 at 13° from [10−1], with a harmonic mean of 17.6. Within the layers the mass runs from 6.06 mₑ along b to 220 at 26° from [101], with a harmonic mean of 11.8, or 10.8 with the heavier counted as 50. Their band comes within 0.02 eV of that edge at Γ, where the gap counts as direct. Their density-of-states mass, that of one band with both spins which would hold as many carriers as all their valleys do, is 16.5 mₑ. At the edge's own wavevector, the next band of its spin lies 0.82 eV higher. Among the states within 0.1 eV of the edge, that vertical distance is no smaller. The other spin's edge lies about 0.38 eV higher.", "Holes, whose edge lies at Γ: 1.76 mₑ along b, 20.8 at 25° from [101] and 1200 at 10° from [10−1], with a harmonic mean of 4.85. Within the layers the mass runs from 1.76 mₑ along b to 20.8 at 26° from [101], with a harmonic mean of 3.24. Their density-of-states mass, that of one band with both spins which would hold as many carriers as all their valleys do, is 6.73 mₑ. At the edge's own wavevector, the next band of its spin lies 0.20 eV lower. Among the states within 0.1 eV of the edge, that vertical distance falls to about 0.12 eV. The other spin's edge lies about 0.57 eV lower.", "The gap of these bands, 1.36 eV, is well under HSE06's, 3.35, so their edges may be other states than the real ones, or have other shapes.", "The remaining notes are on the crystal's structure and ground state.", "The ground state's moments on plutonium are the spins alone, without the orbital moments that spin–orbit coupling brings. The real moments on plutonium, and their order, may be quite different, or they may vanish.", "The magnetic order is undecided, since the lowest states are too close to rank with confidence."], "on_the_method": {"known_error": "We have no test on magnets or on bands as narrow as its electrons' and holes', whose masses depend strongly on the functional, and whose real carriers often hop as small polarons."}}, "run_times": {"this_property": ["r²SCAN+rVV10 single point with band energies, 5 runs (9 atoms, 360 k-points, spin-polarised): from 30 s (bands at 41 k-points) to 58 s (bands at 320 k-points) on 16 vCPUs (AMD EPYC), summing to 3.6 min.", "BoltzTraP2, band interpolation and Boltzmann transport (9 atoms, 4 bands, 433 irreducible k-points): 9 s on 4 vCPUs (AMD EPYC).", "Together these used 59 vCPU-minutes."]}}